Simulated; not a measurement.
{"formula": "Ag2Cu(NO3)4", "space_group": "P-1", "property": "orbital make-up of the electronic states", "method": {"name": "r²SCAN, with Löwdin's projections of the states", "program": "our DFT code", "known_error": "In our tests on 61 crystals, our DFT code and VASP agreed within 0.05 eV on a centre and 1 point on a share nine times in ten, but another choice of orbitals often changes a share by 10 to 60% of itself, and typically moves a centre by 0.1 eV, or by 0.3 for an early metal's d and 0.7 for a metal's p."}, "notes": ["Our DFT code projects the states on free atoms' orbitals, made orthogonal by Löwdin's method, and our own script averages over energy, so counts and shares are approximate.", "A shell's centre is the mean energy of the middle 80% of its filled states, over all its element's atoms, and its marks are the means around their 10% and 90% points. Its count includes its share of the bonds, so a formally empty shell has one too.", "What a shell has below the lowest energy that is counted, as in the 2s bands of N, O and F, is left out, so its count can be short.", "Energies are from the valence-band top, and states are counted down to −12 eV. A shell may have gaps between its marks, so its centre is a mean and needn't be a level. Weight in a distant band can pull a mark far out, and the centre too.", "The shares of the highest filled and the lowest empty state are means over any states that are degenerate with them. Those within 0.3 eV can differ, since a flatter band nearby can outweigh that state.", "The rest of the states lies in shells that aren't named, such as most elements' outer s, or in no orbital, as between the atoms. Most metals' empty p shells aren't projected on, so their neighbours' counts and shares take in part of that weight.", "The remaining notes are on the crystal's structure and ground state.", "r²SCAN can choose the wrong magnetic order, or give one to a crystal that really has none."], "caution": "The crystal's structure or ground state is in some doubt; see the notes after the results.", "structure": {"cell": {"a": 7.549, "b": 8.035, "c": 8.623, "alpha": 66.06, "beta": 87.53, "gamma": 86.49}, "sites": [["Ag", "2i", 0.0552, 0.7965, 0.5321], ["Ag", "2i", 0.4263, 0.291, -0.0137], ["Cu", "1a", 0, 0, 0], ["Cu", "1h", 0.5, 0.5, 0.5], ["N", "2i", 0.0915, 0.3436, 0.778], ["N", "2i", 0.2253, 0.8489, 0.8369], ["N", "2i", 0.2946, 0.4026, 0.2978], ["N", "2i", 0.3975, 0.8664, 0.3085], ["O", "2i", 0.0344, 0.6789, 0.2959], ["O", "2i", 0.0967, 0.9168, 0.7406], ["O", "2i", 0.1393, 0.215, 0.9223], ["O", "2i", 0.1787, 0.4814, 0.7257], ["O", "2i", 0.2183, 0.8588, 0.9814], ["O", "2i", 0.2297, 0.4057, 0.1686], ["O", "2i", 0.2382, 0.311, 0.4436], ["O", "2i", 0.2933, 1.0008, 0.2657], ["O", "2i", 0.3582, 0.728, 0.448], ["O", "2i", 0.3559, 0.7733, 0.7987], ["O", "2i", 0.4294, 0.5005, 0.2831], ["O", "2i", 0.466, 0.1431, 0.7715]], "relaxed_in": "r²SCAN", "starting_structure": "a calculated one from the Materials Project"}, "values": {"filled_shells": {"Ag 4d": {"electrons_per_atom": 9.9, "centre_eV": -1.33, "lower_mark_eV": -2.8, "upper_mark_eV": -0.5}, "Cu 3d": {"electrons_per_atom": 9.3, "centre_eV": -2.35, "lower_mark_eV": -4.5, "upper_mark_eV": -1.2}, "N 2p": {"electrons_per_atom": 1.8, "centre_eV": -8.72, "lower_mark_eV": -9.2, "upper_mark_eV": -8.0}, "O 2p": {"electrons_per_atom": 4.5, "centre_eV": -4.33, "lower_mark_eV": -9.3, "upper_mark_eV": -1.3}}, "shares_within_0.3_eV_of_the_valence_band_top_percent": {"O 2p": 48, "Ag 4d": 39, "Cu 3d": 11, "the rest": 2}, "shares_within_0.3_eV_of_the_conduction_band_bottom_percent": {"Cu 3d": 59, "O 2p": 34, "Ag 4d": 2, "the rest": 4}, "shares_of_the_highest_filled_state_percent": {"O 2p": 54, "Ag 4d": 33, "Cu 3d": 11, "the rest": 1}, "shares_of_the_lowest_empty_state_percent": {"Cu 3d": 61, "O 2p": 33, "Ag 4d": 1, "N 2p": 1, "the rest": 5}, "other_spins_edge_below_the_valence_band_top_eV": 0.19, "other_spins_edge_above_the_conduction_band_bottom_eV": 1.54, "top_and_bottom_have_opposite_spins": true}, "ground_state": {"method": "r²SCAN", "program": "our DFT code", "energy_above_hull_meV_per_atom": 0, "magnetic_order": "ferromagnetic", "kind_of_order_is_decided_in_this_method": false}, "notes_on_the_results": {"notes": ["The remaining notes are on the crystal's structure and ground state.", "The magnetic order is undecided, since the lowest states are too close to rank with confidence.", "The gap depends on the order: in r²SCAN and on the same k-points, another state, with opposed spins and no net moment, has a gap that is 0.10 eV wider.", "Without a U, the gap in r²SCAN of a compound with moments on an open d shell can be several times too narrow."]}, "run_times": {"this_property": ["Our DFT code, r²SCAN single point with density of states (38 atoms, 4×4×4 k-mesh, 448-point k-mesh for the density of states, spin-polarised): 4.2 min on 16 vCPUs (AMD EPYC)."]}}